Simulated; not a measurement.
{"formula": "Fe3Si2O8", "space_group": "P2_1/c", "property": "surface energy and band edges", "of": {"face": "(1 0 0)", "termination": "O, with FeSiO2 at 1.21 Å beneath it as cut"}, "method": {"name": "r²SCAN+U (U = 2.5 eV on Fe) on a slab, with HSE06 for the band edges that are marked so", "program": "dft", "known_error": "Magnets with a gap are untested, and on ten faces of other crystals ionisation energies were on average 0.8 eV too low in r²SCAN and 0.4 eV off in HSE06, and up to 1.7 and 1.1 too low. No slab in those tests had a U."}, "notes": ["The slab was started in the crystal's magnetic order, and no other was tried at the face.", "The moments are sizes, for each element's outermost atoms, however deep those lie. Each is within a sphere whose radius is about 0.4 of its atom's shortest bond, so a change in that bond at the face changes the value by that alone.", "The cut breaks 8.1 Fe–O (1.96 Å) bonds per nm², for the two new faces together.", "In the slab's middle, the orbitals that have a U started from the crystal's own filling. Near its faces they went on from a thinner slab's, which had started from that too. The free atoms were slightly shaken. The outer ions' other fillings weren't searched, and one may lie lower.", "The slab is bare and stoichiometric. A learned potential (PET-OMat) chose its cut and starting positions, from which r²SCAN+U relaxed it, with its middle held. A reconstruction may have been missed.", "The remaining notes are on the crystal's structure and ground state.", "In our tests on oxides, the gap in r²SCAN with a U missed measured ones by 0.5 eV on average, and was about as often too wide as too narrow.", "r²SCAN+U can choose the wrong magnetic order, or give one to a crystal that really has none."], "caution": "Some of these results are doubtful; see the notes after them.", "values": {"surface_energy_J_per_m2": 0.79, "ionisation_energy_eV": 6.84, "electron_affinity_eV": 5.48, "ionisation_energy_hse06_eV": 7.07, "electron_affinity_hse06_eV": 5.19, "gap_at_face_eV": 1.36, "tensile_surface_stress_averaged_over_directions_N_per_m": 0.7, "outer_atoms_move_out_from_slab_middle_A": {"O": -0.06}, "moment_within_spheres_of_topmost_atoms_μB": {"Fe": 3.87}, "their_moment_within_spheres_in_the_crystal_μB": {"Fe": 3.98}}, "structure": {"cell": {"a": 5.808, "b": 4.834, "c": 10.199, "beta": 91.19}, "sites": [["Fe", "2a", 0, 0, 0], ["Fe", "4e", 0.2599, 0.0015, 0.7267], ["Si", "4e", 0.249, 0.5561, 0.9035], ["O", "4e", 0.0296, 0.7216, 0.8296], ["O", "4e", 0.2357, 0.2241, 0.8938], ["O", "4e", 0.2408, 0.6695, 0.0531], ["O", "4e", 0.4556, 0.695, 0.8183]], "relaxed_in": "r²SCAN+U (U = 2.5 eV on Fe)", "starting_structure": "a calculated one from the Materials Project", "slab": {"atoms": 78, "thickness_A": 17.4, "surface_cell": {"a": 4.83, "b": 10.2, "gamma": 90.0}}}, "ground_state": {"method": "r²SCAN+U", "program": "dft", "energy_above_hull_meV_per_atom": 44, "magnetic_order": "antiferromagnetic"}, "notes_on_the_results": {"notes": ["In HSE06 the crystal and the slab may have their open shells in different states, so its band edges are less sure."]}, "run_times": {"this_property": ["The learned potential PET-OMat, first guess at the structure, which DFT may not use (26 atoms): 8 s on 4 vCPUs (Intel Xeon).", "The learned potential PET-OMat, screening and relaxations of candidate slabs, 4 runs: from 1.9 min (at most 96 atoms, 1 face) to 7.4 min (at most 96 atoms, 12 faces) on 16 vCPUs, summing to 16 min.", "r²SCAN+U relaxation in a fixed cell, 8 runs (spin-polarised): from 56 s (26 atoms, 50 k-points, 6 steps) to 6.0 min (78 atoms, 8 k-points, cell with vacuum, 6 steps) on 16 vCPUs (Intel Xeon), summing to 22 min.", "r²SCAN+U single point, 10 runs (spin-polarised): from 11 s (26 atoms, 50 k-points) to 3.6 min (104 atoms, 10 k-points, cell with vacuum) on 16 vCPUs, summing to 11 min.", "r²SCAN+U single point with band energies, 3 runs (spin-polarised): from 7 s (26 atoms, 30 k-points, bands at 1 k-point) to 6.5 min (104 atoms, 10 k-points, bands at 22 k-points, cell with vacuum) on 16 vCPUs, summing to 12 min.", "HSE06 single point with band energies (26 atoms, 30 k-points, bands at 3 k-points, spin-polarised): 2.3 min on 16 vCPUs (AMD EPYC).", "HSE06 single point (52 atoms, 6 k-points, spin-polarised, cell with vacuum): 2.7 h on 16 vCPUs (Intel Xeon).", "HSE06 single point, with its SCF unconverged, 2 runs (78 atoms, 6 k-points, spin-polarised, cell with vacuum): 15 to 26 min each on 32 vCPUs (Intel Xeon).", "Together these used 82 vCPU-hours.", "These runs were for 3 cuts of its faces together."]}}